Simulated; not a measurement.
{"material": "amorphous SiO₂/largely crystalline HfO₂ with an oxide layer of 75% C and 25% La", "family": "dipole layers between amorphous silica and largely crystalline hafnia", "design": {"dopant": "La", "codopant": "C", "share": 75}, "added_cations_1e14_per_cm2": {"C": 5.44, "La": 1.81}, "method": "Learned potentials made this structure. NEP89 quenched the two films, and PET-MAD relaxed them, and then, with every mass set to 25 u, melted the middle of the stack at 5000 K, held it at 3200 K for 4.5 ps, cooled it to 1400 K in 9 ps and then to 100 K, and relaxed it. r²SCAN at 500 eV (PAW, Γ point, dipole correction) then relaxed it for up to 12 steps, towards 0.12 eV/Å. Atoms tagged 0 stayed where the potentials put them, and those tagged 2 moved as one body. The undoped stacks' and crystalline oxides' values were calculated beforehand in the DFT code, with the same PAW files. A threshold shift is the vacuum step of a blank, which is the same stack with a layer of HfO₂, less this stack's. In trials with C alone, no chain of bonds joined the silica to the hafnia in 12 of 16 cells. The shift of such a cell is that of two separate faces with the oxide between them, and not of a bonded gate stack. About half of the carbon was free CO₂.", "check_against_measurements": "This method missed its check: for six elements, differences between mean shifts were 0.32 V off, where 0.25 was allowed and predicting no change gives 0.44. That supports a large change's direction, and not its size. The other quantities are unchecked.", "limits": "There is no silicon channel, gate metal or fixed charge, and the layer was put at the interface by hand. The potentials have no explicit long-range electrostatics. PET-MAD's energies favour large dipoles more than r²SCAN's do, so it probably exaggerates differences between layers. The slab's free faces can set its gap. The melt's height is fixed by an assumed volume for each oxide, which the added thickness mostly repeats.", "note": "This is one small glass. Its step scatters from glass to glass by 0.6 to 1.2 V, depending on the layer, so only the mean of many is a prediction. A state's shares are as the DFT code divides it among the atoms, and another division would give other shares.", "zero_of_the_shifts": "The blank only adds HfO₂ to HfO₂, which should shift nothing, yet its vacuum step lies 0.26 ± 0.05 V from that of the stack with no layer, for an unknown cause. So the zero of these shifts is unsure by about that much, and those from the blank were mostly more negative than the measured ones.", "r2SCAN": {"vacuum_step_hafnia_less_silica_eV": -0.928, "slab_gap_eV": 2.824, "highest_filled_state_shares": {"Si": 0.0, "O": 0.95, "Hf": 0.01, "C": 0.0, "La": 0.03}, "lowest_empty_state_shares": {"Si": 0.0, "O": 0.37, "Hf": 0.05, "C": 0.58, "La": 0.0}, "threshold_shift_V": -0.545, "largest_force_left_eV_per_angstrom": 1.586, "dopants": {"C": {"effective_coordination_number": 1.98, "oxygen_bond_angstrom": 1.177, "share_of_its_oxygens_on_Si": 0.0, "share_of_its_oxygens_on_Hf": 0.25}, "La": {"effective_coordination_number": 5.05, "oxygen_bond_angstrom": 2.356, "share_of_its_oxygens_on_Si": 0.62, "share_of_its_oxygens_on_Hf": 0.12}}, "Si_O_Si_bridges": 45, "oxygens_on_one_Si": 5, "O_O_bonds": 1}, "structure_from_the_learned_potentials": {"cell_angstrom": [10.5, 10.5, 30.0], "elements": "Si Si O O O O O Si O O Si O O O Si O O O Si O O Si Si O O O O Si O O O O Si O Si O Si O Si O O O O O Si O Si Si Si O O Si Si O O O O O O Si O O O O O Si O Si Si O Si O O O O Hf O Hf Hf Hf O O O O O O Hf Hf Hf O O O Hf Hf Hf O O O O O Hf O O O O Hf Hf O O Hf O Hf O O O Hf Hf O O O Hf Hf O O Hf O Hf Hf O Hf O Hf O O O O O O O O O O O O O O O O C O O O C O O O O O C La C C O O C O La", "tags": "00011101010000001100100100011011000111101101111110000000010110110001011022212212211211211212211211212222111122221212121212111122212211111111222211111111111111111111111", "positions_angstrom": [[7.484, 8.54, 6.178], [7.099, 0.85, 6.166], [1.597, 6.34, 5.836], [4.61, 2.368, 10.225], [6.304, 3.67, 11.983], [7.926, 9.909, 11.548], [4.735, 9.194, 8.844], [3.785, 8.201, 11.518], [6.748, 2.186, 5.3], [8.12, 3.134, 10.276], [2.865, 2.581, 6.303], [6.34, 3.605, 7.411], [8.898, 7.745, 6.225], [1.711, 3.65, 5.866], [1.023, 4.974, 6.477], [5.766, 0.5, 7.066], [3.929, 6.6, 11.07], [8.25, 5.536, 11.625], [5.43, 6.338, 5.942], [4.28, 2.982, 5.663], [5.292, 9.002, 11.518], [6.027, 9.98, 8.317], [9.657, 0.68, 7.997], [9.97, 4.682, 9.698], [5.428, 6.012, 7.557], [2.886, 7.628, 7.792], [1.308, 4.886, 8.079], [5.189, 2.467, 11.772], [2.858, 4.189, 10.21], [9.919, 5.189, 6.285], [6.527, 0.197, 9.654], [3.096, 8.205, 12.972], [6.574, 5.019, 8.193], [10.076, 2.051, 8.791], [5.82, 3.424, 5.87], [10.456, 2.625, 11.302], [6.344, 10.243, 11.202], [4.114, 2.79, 12.887], [2.672, 5.544, 11.111], [6.456, 7.503, 5.512], [0.09, 10.451, 11.316], [1.398, 6.316, 10.38], [7.07, 8.876, 7.726], [2.261, 5.238, 12.654], [7.302, 4.362, 10.943], [6.41, 5.022, 9.778], [9.141, 6.809, 12.061], [0.975, 1.345, 11.48], [9.328, 9.63, 10.716], [3.097, 2.569, 7.902], [2.08, 8.963, 5.706], [1.762, 10.338, 6.537], [2.645, 7.499, 6.188], [8.332, 1.097, 7.186], [2.472, 10.2, 7.98], [7.482, 9.965, 5.366], [10.321, 6.966, 8.236], [2.817, 8.818, 10.311], [4.007, 6.961, 5.498], [0.526, 5.785, 9.148], [2.086, 1.614, 10.275], [2.395, 1.121, 5.782], [9.337, 10.023, 9.131], [5.905, 1.027, 12.064], [0.201, 0.15, 6.866], [9.241, 6.435, 7.115], [7.943, 5.784, 7.806], [9.704, 3.107, 9.964], [3.154, 8.936, 8.714], [9.404, 7.976, 10.979], [3.13, 2.686, 9.585], [5.884, 4.93, 5.214], [5.615, 4.151, 22.77], [5.618, 7.651, 22.763], [8.143, 0.657, 22.964], [0.237, 7.675, 20.607], [8.14, 7.656, 22.961], [4.359, 0.651, 24.347], [5.379, 0.656, 20.641], [9.608, 4.153, 24.359], [2.889, 7.648, 22.954], [2.399, 5.068, 15.728], [6.732, 5.856, 21.073], [0.368, 0.664, 22.766], [4.071, 7.762, 18.992], [1.529, 5.895, 21.019], [4.36, 4.149, 24.352], [2.791, 5.886, 19.179], [2.863, 9.404, 19.519], [5.649, 2.403, 24.727], [0.522, 2.385, 16.231], [0.364, 4.151, 22.776], [9.609, 7.654, 24.348], [7.964, 5.734, 19.352], [0.162, 4.183, 20.616], [3.209, 2.397, 24.782], [4.263, 9.392, 20.95], [1.531, 0.653, 19.15], [0.4, 9.406, 24.71], [6.767, 2.402, 21.118], [1.777, 9.402, 23.243], [0.367, 7.65, 22.765], [2.893, 0.654, 22.956], [3.21, 9.399, 24.768], [9.497, 6.049, 20.635], [0.147, 0.653, 20.624], [8.071, 2.386, 19.566], [9.52, 2.383, 20.981], [8.459, 5.909, 24.78], [9.612, 0.655, 24.35], [5.62, 0.661, 22.768], [1.773, 2.401, 23.256], [4.223, 5.919, 20.694], [5.648, 9.402, 24.714], [9.244, 0.719, 19.097], [7.025, 5.904, 23.252], [2.805, 2.394, 19.515], [8.14, 4.154, 22.973], [9.216, 4.054, 19.167], [3.21, 5.904, 24.778], [5.418, 7.636, 20.576], [7.027, 9.406, 23.251], [1.528, 2.416, 21.102], [6.982, 7.652, 19.211], [8.023, 9.487, 19.454], [3.964, 4.067, 19.014], [4.358, 7.648, 24.342], [1.772, 5.898, 23.255], [8.462, 9.404, 24.779], [5.329, 4.166, 20.603], [0.399, 5.906, 24.726], [7.025, 2.405, 23.258], [8.89, 6.318, 17.547], [7.563, 7.534, 12.99], [6.77, 9.438, 21.085], [6.691, 9.012, 14.536], [1.501, 4.108, 19.117], [6.776, 0.678, 19.166], [9.582, 8.125, 18.647], [1.542, 9.406, 21.104], [8.461, 2.404, 24.786], [5.648, 5.902, 24.719], [0.401, 2.401, 24.729], [2.889, 4.15, 22.97], [8.938, 3.536, 14.139], [3.984, 0.649, 19.091], [10.299, 7.734, 16.541], [4.236, 2.403, 20.938], [8.247, 9.963, 17.027], [9.502, 9.357, 20.835], [1.532, 1.438, 12.962], [10.138, 6.684, 13.246], [8.118, 4.311, 14.416], [3.361, 0.864, 15.164], [8.616, 10.408, 16.069], [7.31, 5.086, 14.705], [6.739, 4.094, 19.122], [2.46, 6.112, 16.772], [9.627, 7.377, 17.505], [1.72, 6.973, 14.444], [2.636, 10.466, 15.237], [9.924, 2.513, 16.573], [1.912, 9.574, 15.39], [8.82, 2.618, 16.905], [7.136, 8.296, 13.767], [1.61, 7.676, 19.146], [2.352, 3.287, 13.991]]}, "structure_after_r2SCAN": {"cell_angstrom": [10.5, 10.5, 30.0], "elements": "Si Si O O O O O Si O O Si O O O Si O O O Si O O Si Si O O O O Si O O O O Si O Si O Si O Si O O O O O Si O Si Si Si O O Si Si O O O O O O Si O O O O O Si O Si Si O Si O O O O Hf O Hf Hf Hf O O O O O O Hf Hf Hf O O O Hf Hf Hf O O O O O Hf O O O O Hf Hf O O Hf O Hf O O O Hf Hf O O O Hf Hf O O Hf O Hf Hf O Hf O Hf O O O O O O O O O O O O O O O O C O O O C O O O O O C La C C O O C O La", "tags": "00011101010000001100100100011011000111101101111110000000010110110001011022212212211211211212211211212222111122221212121212111122212211111111222211111111111111111111111", "positions_angstrom": [[7.484, 8.54, 6.178], [7.099, 0.85, 6.166], [1.597, 6.34, 5.836], [4.643, 2.341, 10.204], [6.31, 3.625, 11.986], [7.979, 9.954, 11.526], [4.735, 9.194, 8.844], [3.881, 8.214, 11.437], [6.748, 2.186, 5.3], [8.173, 3.128, 10.3], [2.865, 2.581, 6.303], [6.34, 3.605, 7.411], [8.898, 7.745, 6.225], [1.711, 3.65, 5.866], [1.023, 4.974, 6.477], [5.766, 0.5, 7.066], [4.019, 6.623, 10.957], [8.166, 5.547, 11.569], [5.43, 6.338, 5.942], [4.28, 2.982, 5.663], [5.392, 8.974, 11.44], [6.027, 9.98, 8.317], [9.657, 0.68, 7.997], [10.059, 4.676, 9.789], [5.428, 6.012, 7.557], [2.886, 7.628, 7.792], [1.308, 4.886, 8.079], [5.188, 2.431, 11.765], [2.926, 4.202, 10.121], [9.919, 5.189, 6.285], [6.55, 0.216, 9.631], [3.236, 8.25, 12.892], [6.574, 5.019, 8.193], [10.076, 2.051, 8.791], [5.82, 3.424, 5.87], [10.52, 2.549, 11.32], [6.398, 10.252, 11.177], [4.075, 2.752, 12.83], [2.753, 5.58, 10.981], [6.456, 7.503, 5.512], [0.142, 10.362, 11.221], [1.494, 6.387, 10.274], [7.07, 8.876, 7.726], [2.3, 5.268, 12.494], [7.283, 4.321, 10.931], [6.382, 4.955, 9.763], [9.094, 6.798, 11.946], [1.034, 1.236, 11.432], [9.33, 9.606, 10.658], [3.097, 2.569, 7.902], [2.08, 8.963, 5.706], [1.762, 10.338, 6.537], [2.645, 7.499, 6.188], [8.332, 1.097, 7.186], [2.472, 10.2, 7.98], [7.482, 9.965, 5.366], [10.321, 6.966, 8.236], [2.84, 8.844, 10.305], [4.007, 6.961, 5.498], [0.546, 5.796, 9.142], [2.123, 1.602, 10.235], [2.395, 1.121, 5.782], [9.322, 10.005, 9.082], [5.918, 1.001, 12.064], [0.201, 0.15, 6.866], [9.241, 6.435, 7.115], [7.943, 5.784, 7.806], [9.758, 3.09, 10.003], [3.154, 8.936, 8.714], [9.32, 7.95, 10.848], [3.172, 2.674, 9.564], [5.884, 4.93, 5.214], [5.727, 4.125, 21.814], [5.729, 7.626, 21.808], [8.254, 0.632, 22.008], [0.336, 7.664, 19.69], [8.251, 7.63, 22.005], [4.47, 0.625, 23.392], [5.479, 0.622, 19.69], [9.72, 4.128, 23.403], [3.0, 7.622, 21.998], [2.345, 4.982, 15.352], [6.882, 5.832, 20.112], [0.48, 0.638, 21.81], [4.189, 7.714, 18.083], [1.625, 5.862, 20.105], [4.472, 4.123, 23.397], [2.908, 5.849, 18.355], [2.974, 9.363, 18.563], [5.76, 2.377, 23.771], [0.208, 2.308, 15.622], [0.476, 4.126, 21.82], [9.72, 7.629, 23.392], [8.084, 5.711, 18.394], [0.257, 4.145, 19.654], [3.321, 2.371, 23.826], [4.37, 9.363, 19.997], [1.646, 0.647, 18.198], [0.512, 9.38, 23.754], [6.865, 2.38, 20.157], [1.888, 9.376, 22.287], [0.478, 7.624, 21.81], [3.004, 0.628, 22.001], [3.321, 9.373, 23.812], [9.619, 6.009, 19.657], [0.262, 0.633, 19.668], [8.168, 2.356, 18.602], [9.618, 2.364, 20.012], [8.57, 5.884, 23.825], [9.724, 0.629, 23.395], [5.731, 0.636, 21.812], [1.884, 2.376, 22.3], [4.373, 5.892, 19.827], [5.76, 9.376, 23.759], [9.364, 0.678, 18.14], [7.136, 5.878, 22.297], [2.919, 2.37, 18.582], [8.252, 4.129, 22.017], [9.337, 4.013, 18.159], [3.322, 5.878, 23.823], [5.544, 7.612, 19.627], [7.139, 9.38, 22.295], [1.631, 2.382, 20.153], [7.1, 7.625, 18.235], [8.136, 9.474, 18.524], [4.084, 4.051, 18.115], [4.469, 7.623, 23.387], [1.884, 5.873, 22.299], [8.573, 9.379, 23.823], [5.457, 4.13, 19.664], [0.51, 5.88, 23.771], [7.136, 2.379, 22.302], [9.088, 6.326, 16.587], [7.502, 7.547, 12.938], [6.875, 9.4, 20.132], [6.18, 8.694, 14.47], [1.62, 4.075, 18.202], [6.884, 0.632, 18.218], [9.682, 8.104, 17.767], [1.648, 9.402, 20.148], [8.572, 2.378, 23.831], [5.76, 5.877, 23.764], [0.512, 2.375, 23.774], [3.0, 4.124, 22.014], [8.913, 4.044, 13.998], [4.102, 0.613, 18.139], [10.454, 7.853, 15.694], [4.344, 2.364, 19.995], [8.334, 9.85, 16.004], [9.602, 9.346, 19.915], [1.607, 1.248, 12.902], [10.141, 6.67, 13.067], [7.989, 4.66, 14.353], [3.356, 1.318, 15.393], [8.626, 10.227, 14.986], [7.065, 5.266, 14.699], [6.854, 4.084, 18.169], [2.665, 6.092, 16.234], [9.768, 7.411, 16.625], [1.775, 7.028, 14.176], [2.963, 10.725, 15.565], [9.585, 2.34, 15.885], [2.577, 9.638, 15.779], [8.445, 2.35, 16.129], [6.831, 8.134, 13.702], [1.71, 7.658, 18.253], [2.198, 3.284, 13.765]]}, "run_times": ["melt and quench of 2 cells with the learned potential PET-MAD, 64 runs (167 atoms): 2,798 to 6,594 s each on 4 vCPUs (AMD EPYC, Intel Xeon).", "r²SCAN relaxation, 121 runs (167 atoms): 194 to 1,022 s each on 16 vCPUs (AMD EPYC, Intel Xeon).", "HSE06 single point, 4 runs (167 atoms): 457 to 934 s each on 16 vCPUs (AMD EPYC, Intel Xeon)."]}